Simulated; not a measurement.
{"formula": "La2CoGeO6", "space_group": "P2_1/c", "property": "infrared spectrum", "method": {"name": "r²SCAN+U (U = 2.3 eV on Co), from the harmonic vibrations at Γ and the Born charges, with those charges from Berry phases, and with the electronic permittivity in HSE06", "program": "dft", "known_error": "In our tests of r²SCAN on 200 measured infrared and Raman lines of 41 crystals, half of the frequencies were within 1.6% and nine in ten within 7%, soft ones worst, but no intensity was compared with a measurement; none of those tests was on a magnet."}, "notes": ["In our tests HSE06's electronic permittivity was 5% below the measured one in MnO, and 7 to 25% below PBEsol+U's in four oxides.", "By symmetry, the optical modes are 12Ag + 12Bg, seen in Raman spectra alone; and 17Au + 16Bu, seen in infrared spectra alone.", "Only a few kinds of bond are examined in naming a mode's motion, so it may also stretch others.", "The magnetic order has less symmetry than the atoms, and the modes are averaged over its domains, so any splitting that it causes is left out.", "The lines are at their harmonic, transverse frequencies. Stability away from Γ wasn't calculated. Intensities are areas, averaged over directions and for a mole of the formula as it's written. A relative one has the largest as 100, and is null where symmetry forbids the line. Brackets give the direction of the field that is absorbed. Only the main shares of the kinetic energy are given.", "The remaining notes are on the crystal's structure and ground state.", "In our tests on oxides, the gap in r²SCAN with a U missed measured ones by 0.5 eV on average, and was about as often too wide as too narrow.", "r²SCAN+U can choose the wrong magnetic order, or give one to a crystal that really has none."], "values": {"infrared_active_lines": 33, "strongest_line_cm-1": 375, "its_intensity_km_per_mol": 1370, "total_intensity_km_per_mol": 8595, "highest_polar_longitudinal_frequency_cm-1": 667, "lines": [{"frequency_cm-1": 79, "symmetry": "Ag", "relative_intensity": null, "raman_active": true, "kinetic_energy": "La 84%, O 16%"}, {"frequency_cm-1": 84, "symmetry": "Au (∥ b)", "relative_intensity": 0, "raman_active": false, "kinetic_energy": "La 92%"}, {"frequency_cm-1": 100, "symmetry": "Bg", "relative_intensity": null, "raman_active": true, "kinetic_energy": "La 94%"}, {"frequency_cm-1": 119, "symmetry": "Bu (⊥ b)", "relative_intensity": 0, "raman_active": false, "kinetic_energy": "La 83%"}, {"frequency_cm-1": 125, "symmetry": "Au (∥ b)", "relative_intensity": 5, "raman_active": false, "kinetic_energy": "La 78%"}, {"frequency_cm-1": 132, "symmetry": "Bg", "relative_intensity": null, "raman_active": true, "kinetic_energy": "O 80%, La 20%"}, {"frequency_cm-1": 135, "symmetry": "Ag", "relative_intensity": null, "raman_active": true, "kinetic_energy": "La 69%, O 31%"}, {"frequency_cm-1": 140, "symmetry": "Ag", "relative_intensity": null, "raman_active": true, "kinetic_energy": "La 98%"}, {"frequency_cm-1": 141, "symmetry": "Bg", "relative_intensity": null, "raman_active": true, "kinetic_energy": "La 80%, O 20%"}, {"frequency_cm-1": 158, "symmetry": "Au (∥ b)", "relative_intensity": 40, "raman_active": false, "kinetic_energy": "La 44%, O 24%, Ge 20%"}, {"frequency_cm-1": 160, "symmetry": "Bg", "relative_intensity": null, "raman_active": true, "kinetic_energy": "O 80%, La 20%"}, {"frequency_cm-1": 160, "symmetry": "Bu (⊥ b)", "relative_intensity": 26, "raman_active": false, "kinetic_energy": "La 37%, Co 24%, Ge 21%"}, {"frequency_cm-1": 161, "symmetry": "Bu (⊥ b)", "relative_intensity": 15, "raman_active": false, "kinetic_energy": "O 32%, Ge 30%, Co 23%"}, {"frequency_cm-1": 166, "symmetry": "Au (∥ b)", "relative_intensity": 0, "raman_active": false, "kinetic_energy": "Co 47%, Ge 24%, O 22%"}, {"frequency_cm-1": 166, "symmetry": "Bu (⊥ b)", "relative_intensity": 28, "raman_active": false, "kinetic_energy": "La 35%, Co 27%, O 21%"}, {"frequency_cm-1": 171, "symmetry": "Bg", "relative_intensity": null, "raman_active": true, "kinetic_energy": "La 71%, O 29%"}, {"frequency_cm-1": 179, "symmetry": "Ag", "relative_intensity": null, "raman_active": true, "kinetic_energy": "O 56%, La 44%"}, {"frequency_cm-1": 193, "symmetry": "Au (∥ b)", "relative_intensity": 0, "raman_active": false, "kinetic_energy": "Co 69%, Ge 24%"}, {"frequency_cm-1": 227, "symmetry": "Ag", "relative_intensity": null, "raman_active": true, "kinetic_energy": "O 98%"}, {"frequency_cm-1": 230, "symmetry": "Bu (⊥ b)", "relative_intensity": 5, "raman_active": false, "kinetic_energy": "Co 45%, O 36%"}, {"frequency_cm-1": 234, "symmetry": "Au (∥ b)", "relative_intensity": 17, "raman_active": false, "kinetic_energy": "Ge 42%, O 32%, Co 26%"}, {"frequency_cm-1": 243, "symmetry": "Au (∥ b)", "relative_intensity": 32, "raman_active": false, "kinetic_energy": "Co 64%, O 30%"}, {"frequency_cm-1": 249, "symmetry": "Bu (⊥ b)", "relative_intensity": 45, "raman_active": false, "kinetic_energy": "Co 62%, O 32%"}, {"frequency_cm-1": 255, "symmetry": "Bu (⊥ b)", "relative_intensity": 44, "raman_active": false, "kinetic_energy": "Co 62%, O 30%"}, {"frequency_cm-1": 260, "symmetry": "Au (∥ b)", "relative_intensity": 0, "raman_active": false, "kinetic_energy": "O 45%, Co 39%"}, {"frequency_cm-1": 281, "symmetry": "Au (∥ b)", "relative_intensity": 2, "raman_active": false, "kinetic_energy": "O 85%"}, {"frequency_cm-1": 282, "symmetry": "Ag", "relative_intensity": null, "raman_active": true, "kinetic_energy": "O 98%"}, {"frequency_cm-1": 288, "symmetry": "Bg", "relative_intensity": null, "raman_active": true, "kinetic_energy": "O 89%"}, {"frequency_cm-1": 297, "symmetry": "Au (∥ b)", "relative_intensity": 1, "raman_active": false, "kinetic_energy": "O 69%, Ge 16%"}, {"frequency_cm-1": 310, "symmetry": "Bu (⊥ b)", "relative_intensity": 0, "raman_active": false, "kinetic_energy": "O 87%"}, {"frequency_cm-1": 318, "symmetry": "Bu (⊥ b)", "relative_intensity": 7, "raman_active": false, "kinetic_energy": "O 67%, Ge 26%"}, {"frequency_cm-1": 343, "symmetry": "Au (∥ b)", "relative_intensity": 32, "raman_active": false, "kinetic_energy": "O 58%, Ge 37%"}, {"frequency_cm-1": 347, "symmetry": "Bu (⊥ b)", "relative_intensity": 58, "raman_active": false, "kinetic_energy": "Ge 51%, O 41%"}, {"frequency_cm-1": 356, "symmetry": "Au (∥ b)", "relative_intensity": 46, "raman_active": false, "kinetic_energy": "O 62%, Ge 37%"}, {"frequency_cm-1": 364, "symmetry": "Ag", "relative_intensity": null, "raman_active": true, "kinetic_energy": "O 100%"}, {"frequency_cm-1": 367, "symmetry": "Bu (⊥ b)", "relative_intensity": 50, "raman_active": false, "kinetic_energy": "O 59%, Ge 37%"}, {"frequency_cm-1": 375, "symmetry": "Bu (⊥ b)", "relative_intensity": 100, "raman_active": false, "kinetic_energy": "O 66%, Ge 32%"}, {"frequency_cm-1": 394, "symmetry": "Bg", "relative_intensity": null, "raman_active": true, "kinetic_energy": "O 99%"}, {"frequency_cm-1": 419, "symmetry": "Au (∥ b)", "relative_intensity": 4, "raman_active": false, "kinetic_energy": "O 72%, Ge 23%"}, {"frequency_cm-1": 420, "symmetry": "Ag", "relative_intensity": null, "raman_active": true, "kinetic_energy": "O 100%", "motion": "stretches Ge–O"}, {"frequency_cm-1": 422, "symmetry": "Bg", "relative_intensity": null, "raman_active": true, "kinetic_energy": "O 100%", "motion": "stretches Ge–O"}, {"frequency_cm-1": 423, "symmetry": "Ag", "relative_intensity": null, "raman_active": true, "kinetic_energy": "O 100%", "motion": "stretches Ge–O"}, {"frequency_cm-1": 426, "symmetry": "Bg", "relative_intensity": null, "raman_active": true, "kinetic_energy": "O 100%"}, {"frequency_cm-1": 428, "symmetry": "Bu (⊥ b)", "relative_intensity": 2, "raman_active": false, "kinetic_energy": "O 84%"}, {"frequency_cm-1": 436, "symmetry": "Ag", "relative_intensity": null, "raman_active": true, "kinetic_energy": "O 100%"}, {"frequency_cm-1": 451, "symmetry": "Ag", "relative_intensity": null, "raman_active": true, "kinetic_energy": "O 100%"}, {"frequency_cm-1": 507, "symmetry": "Bg", "relative_intensity": null, "raman_active": true, "kinetic_energy": "O 100%"}, {"frequency_cm-1": 514, "symmetry": "Au (∥ b)", "relative_intensity": 4, "raman_active": false, "kinetic_energy": "O 81%, Ge 15%"}, {"frequency_cm-1": 555, "symmetry": "Au (∥ b)", "relative_intensity": 3, "raman_active": false, "kinetic_energy": "O 95%", "motion": "stretches Ge–O"}, {"frequency_cm-1": 560, "symmetry": "Bu (⊥ b)", "relative_intensity": 1, "raman_active": false, "kinetic_energy": "O 96%", "motion": "stretches Ge–O"}, {"frequency_cm-1": 567, "symmetry": "Au (∥ b)", "relative_intensity": 21, "raman_active": false, "kinetic_energy": "O 96%", "motion": "stretches Ge–O"}, {"frequency_cm-1": 576, "symmetry": "Bu (⊥ b)", "relative_intensity": 21, "raman_active": false, "kinetic_energy": "O 96%", "motion": "stretches Ge–O"}, {"frequency_cm-1": 583, "symmetry": "Au (∥ b)", "relative_intensity": 0, "raman_active": false, "kinetic_energy": "O 95%", "motion": "stretches Ge–O"}, {"frequency_cm-1": 594, "symmetry": "Bu (⊥ b)", "relative_intensity": 16, "raman_active": false, "kinetic_energy": "O 96%", "motion": "stretches Ge–O"}, {"frequency_cm-1": 612, "symmetry": "Bg", "relative_intensity": null, "raman_active": true, "kinetic_energy": "O 98%", "motion": "stretches Ge–O"}, {"frequency_cm-1": 674, "symmetry": "Bg", "relative_intensity": null, "raman_active": true, "kinetic_energy": "O 100%", "motion": "stretches Ge–O"}, {"frequency_cm-1": 693, "symmetry": "Ag", "relative_intensity": null, "raman_active": true, "kinetic_energy": "O 100%", "motion": "stretches Ge–O"}]}, "structure": {"cell": {"a": 5.538, "b": 5.543, "c": 9.548, "beta": 125.14}, "sites": [["La", "4e", 0.2569, 0.0307, 0.7504], ["Co", "2a", 0, 0, 0], ["Ge", "2d", 0.5, 0, 0.5], ["O", "4e", 0.1887, 0.0123, 0.2625], ["O", "4e", 0.2722, 0.7087, 0.0386], ["O", "4e", 0.3344, 0.2307, 0.0404]], "relaxed_in": "r²SCAN+U (U = 2.3 eV on Co)", "starting_structure": "a calculated one from the Alexandria database"}, "ground_state": {"method": "r²SCAN+U", "program": "dft", "energy_above_hull_meV_per_atom": 0, "magnetic_order": "antiferromagnetic"}, "notes_on_the_results": {"notes": ["The Born charges, as means over directions and each element's atoms, are 4.31 for La, 2.22 for Co, 4.12 for Ge and −2.49 for O."]}, "run_times": {"this_property": ["r²SCAN+U finite-difference Γ-point phonons with their ground state (40 atoms, 16 k-points, spin-polarised): 63 min on 16 vCPUs (Intel Xeon).", "r²SCAN+U single point with Berry-phase polarisation, 61 runs (40 atoms, 3×3×3 k-mesh, spin-polarised): 21 s to 3.4 min each on 16 vCPUs, summing to 88 min.", "HSE06 single point (40 atoms, 8 k-points, spin-polarised): 9.2 min on 16 vCPUs (AMD EPYC).", "HSE06 DFPT permittivity and Born charges with their ground state (40 atoms, 8 k-points, further k-points of its own for the field's response, spin-polarised): 20 min on 32 vCPUs (Intel Xeon).", "Together these used 53 vCPU-hours."]}}